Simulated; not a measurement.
{"formula": "Al2O3", "space_group": "Pbcn", "property": "point defect", "of": {"defect": "Al vacancy"}, "method": {"name": "HSE06 supercell at one k-point, with the atoms held where r²SCAN left them after a search in PBEsol, and corrected for its size", "program": "VASP 6.6.1, with our DFT code for the band gap and the permittivities, and pydefect 0.10.1 for the correction", "known_error": "This sort of defect wasn't checked systematically, but donors' levels deeper than 0.1 eV were 0.3 eV from measured ones on average, and anion vacancies' 0.5 eV; it binds localised holes less deeply than our study in r²SCAN, by up to 2 eV in the widest gaps."}, "notes": ["Charges from +3 to −3 were calculated, in a supercell of 80 atoms whose images lie 9.6 Å apart. There, at one mean-value k-point, away from Γ, VASP relaxed 74 defect structures with PBEsol, and then, with r²SCAN, the best at each charge that the defect held. A relaxation stops, often at its first step in the second functional, once it is predicted to gain under 4 meV more in the first or 8 meV in the second, and that gain is counted. One that runs out of steps may have up to 50 meV left. The size correction (after Kumagai and Oba) uses a static permittivity of 9.9 to 13.8 by axis.", "Only the nearest neighbours are listed, so longer bonds may be left out.", "The remaining notes are on the crystal's structure and ground state.", "The gap in r²SCAN is typically 20 to 30% too narrow, by our tests."], "caution": "Some of these results are doubtful; see the notes after them.", "structure": {"cell": {"a": 7.018, "b": 4.798, "c": 4.939}, "sites": [["Al", "8d", 0.1093, 0.2479, 0.031], ["O", "4c", 0, 0.9501, 0.25], ["O", "8d", 0.1541, 0.393, 0.3981]], "relaxed_in": "r²SCAN", "starting_structure": "a calculated one from the Materials Project"}, "values": {"host_band_gap_eV": 7.49, "stable_charges": null, "transition_levels": [{"charges": "+1/-2", "above_valence_band_eV": null, "below_conduction_band_eV": null}, {"charges": "-2/-3", "above_valence_band_eV": 2.37, "below_conduction_band_eV": 5.12}]}, "ground_state": {"method": "r²SCAN", "program": "our DFT code", "energy_above_hull_meV_per_atom": 101, "magnetic_order": "none"}, "notes_on_the_results": {"notes": ["VASP then ran HSE06 on three of the defect's structures and on the perfect cell, with the atoms held. Those are the states that were stable in r²SCAN or might become so, and the hybrid hasn't tested any other charge. The valence-band top is the perfect cell's highest level, moved by r²SCAN's step from its k-point to the true top, and the gap of 7.5 eV is HSE06's by our DFT code.", "As the Fermi level rises through the gap, the defect's charge seems to go from +1 to −2, then −3. (+1/−2) isn't settled: at a charge of 0, a further hole may well be held like the one before it, but this method can't show by how much. The charge of +1 may not be stable at all, since the state at a charge of −1 may lie lower. (−2/−3) lies 2.37 eV above the valence-band top and 5.12 eV below the conduction-band bottom.", "Counting from the valence-band top, the study from r²SCAN's energies, in the same gap, has (+1/−2) unsettled at 1.61 eV; (−2/−3) at 3.29 eV. That study's energy at a charge of −2 isn't plain r²SCAN's, whose self-interaction tends to spread a carrier. The trapped hole's energy is taken from its orbital, as calculated in the same structure without that carrier. Not all of that study's levels are settled.", "At a charge of −3, its 6 nearest O (at first 1.85 to 2.01 Å away) move about 0.15 Å outwards. At a charge of −2, with one unpaired electron and 71% of the atoms' spin on one O, its 6 nearest O (at first 1.85 to 2.01 Å away) move about 0.15 Å outwards. At a charge of +1, one O atom nearby moves 1.9 Å, into the empty site, and then has 2 O at 1.47 Å.", "At a charge of +1, HSE06 leaves a force of 1.5 eV/Å, net of any in the perfect cell, on an atom, so that state might gain up to some tenths of an eV by relaxing. With self-interaction taken out, the study in r²SCAN traps a hole 3.29 eV from the valence-band top, at a charge of −2. Methods can differ by half an eV or more on such a carrier, even on one structure.", "At a charge of +1 at least one starting structure didn't settle, or rearranged the whole cell, and is left out. At a charge of −1 or above, the vacancy's holes can bond the anions around it in many ways. So further starting structures brought those anions together, or moved one towards the empty site. The most promising new structures, if any, were also relaxed in r²SCAN, and count where it finds them clearly lower. A still lower one isn't ruled out.", "These further numbers aren't settled. By HSE06's own states, at +1, −2 and −3, (+1/−2) lies 1.89 eV above the valence-band top.", "HSE06 often makes so wide a gap too narrow, by a few tenths of an eV or, in the widest, by over 2 eV, so levels may lie further from one edge or both than is given, and one just inside the true gap may be missed.", "The remaining notes are on the crystal's structure and ground state.", "The crystal lies 101 meV per atom above another structure of this formula, a measured one (COD 2300448) in space group R-3c."]}, "run_times": {"this_property": ["Our DFT code, r²SCAN single point (20 atoms, 72 k-points): 9 s on 4 vCPUs (Intel Xeon Platinum 8375C).", "Our DFT code, HSE06 single point (20 atoms, 32 k-points): 9 s on 16 vCPUs (AMD EPYC).", "Our DFT code, r²SCAN single point with band energies (20 atoms, 96 k-points, bands at 4 k-points): 6 s on 16 vCPUs (AMD EPYC).", "Our DFT code, r²SCAN DFPT Γ-point phonons, permittivity and Born charges with their ground state (20 atoms, 72 k-points, further k-points of its own for the field's response): 20 s on 16 vCPUs (AMD EPYC).", "pydefect, finite-size charge corrections, 90 runs: 2 to 3 s each on 4 vCPUs (AMD EPYC), summing to 3.6 min.", "Its runs, timed or not, include those on the perfect crystal, and the semilocal search for the defect's structures."]}}